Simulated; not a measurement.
{"step": "SiCl2OH* → SiCl2* + OH*", "face": "tetragonal WSi₂(112)", "about": "Part of a network of reactions for the thermal atomic layer deposition of WSi2 on itself. The slab was cut from the crystal at rev-vdW-DF2's lattice (a = 3.226, c = 7.858 Å), and is 8.4 Å thick, with its lowest 57% of atoms held and Si outermost. In rev-vdW-DF2 it had the lowest surface energy of 19 endings of 9 low-index faces that aren't polar, each in its smallest cell, at chemical potentials midway between those of the film's equilibria with its two neighbouring solids. In rev-vdW-DF2's tests of this slab with Cl, CO and an adatom, a finer k-mesh than the energies' moved an energy of adsorption by up to 0.005 eV (0.3%), a wider cell (where the site was the same) by 0.04 eV (2.4%), and more held layers by 0.09 eV (5.5%), where the percentages are of those energies' mean size. Its outer atoms shift off their symmetric places, in patterns that lie within 0.02 eV a cell of one another. The film is taken to be this form of the crystal, though it may grow in another, or be amorphous.", "method": "Plane-wave PAW DFT in our DFT code. rev-vdW-DF2 made the structures and vibrations, from starts that learned potentials proposed, and r²SCAN+rVV10, optB88-vdW and RPBE are single points on those structures. optB88-vdW is close kin to rev-vdW-DF2, so their agreement shows little, and RPBE has no dispersion, so it binds large fragments too weakly. A star marks what is adsorbed. Each fragment is alone in its cell on a clean face, where a film that grows is crowded and rough. Energies are electronic, with no zero-point energy unless they say so. The slab is W24Si60, with its lowest 48 atoms held, in a cell of 1.24 nm² by 25 Å, with a dipole correction. Its k-mesh is 2×2 shifted for structures and 3×3 for energies, which are extrapolated from a Gaussian smearing of 0.2 eV. Each energy had a search for lower electronic states. rev-vdW-DF2's also tested for a magnet, and the other methods have spin only where it found one. Wavenumbers are with the slab held still, so by the reduced mass the stretch of a bond to one of its atoms is too low, by up to about half where that atom is much the lighter. Reactants and products are each at their lowest found, and apart, from runs that aren't among those timed here. Atoms count as bonded within 1.22 times the sum of their covalent radii plus 0.1 Å, and hollows of different stacking aren't told apart.", "search": "The learned potential PET-MAD began 18 scans and 40 guesses with the bonds half made, and refined the lowest, which it also tried at 24 other places. Another learned potential climbed from 32 copies of the lowest tops. DFT tried 3 of the lowest paths, and a lower one may exist. Moves between sites and conformers are taken to be faster than the step. One calculator jumped between all these structures, which is the likely cause of any warning on its trajectory's energy.", "known_errors": ["Against 15 barriers of small molecules on Ru, Rh, Ir and NiAl, derived from measurements (three are those of functionals that match molecular beams, one of them RPBE), the mean absolute error was 0.41 eV (46% of the mean size) in rev-vdW-DF2, 0.50 (55%) in r²SCAN+rVV10, 0.35 (39%) in optB88-vdW and 0.16 (18%) in RPBE. On average rev-vdW-DF2 put the 7 from the gas 0.56 eV (77%) too low, the 5 splittings on the surface 0.29 eV (31%) too low and the 3 recombinations 0.28 eV (22%) too high. In rev-vdW-DF2, 29 differences between them of over 0.2 eV (0.87 on average) were 58% off, and 86% had the right sign. So rev-vdW-DF2 missed our pass mark (0.2 eV and 25%, with differences under 50% off and 85% right in sign). RPBE met it. Trends between faces are barely tested. No measured case had a halogen, a precursor or a large ligand, or was on Mo or a silicide.", "A random 162 steps were searched again on PET-MAD alone, about three times as hard and from another seed. In rev-vdW-DF2 its top was over 0.1 eV lower (about 14% of a typical barrier) in 24, and that much higher in 11. Only 10 of the lower ones were converged saddles that lead to the products, and those were at most 0.5 eV lower.", "As a test of the program alone, VASP made r²SCAN+rVV10 single points on the same structures for 1099 steps of smaller fragments without spin. Its barriers differed from our DFT code's by a mean 0.004 eV (0.6% of their mean size), and by at most 0.03."], "outcome": "On the lowest proposed path DFT found no saddle, and its start relaxed straight to the products. The top is no stationary point: DFT relaxed it with its reacting coordinates held where PET-MAD's path was highest, and with springs on any other bond within the adsorbate that was about to part.", "top_above_the_reactants_eV": {"rev-vdW-DF2": -0.01, "r²SCAN+rVV10": 0.04, "optB88-vdW": -0.03, "RPBE": -0.04, "range": "0.08 eV, of values near zero (0.07 eV without RPBE)"}, "reaction_energy_eV": {"rev-vdW-DF2": -0.19, "r²SCAN+rVV10": -0.21, "optB88-vdW": -0.22, "RPBE": -0.35, "range": "0.16 eV, 66% of their mean size (0.03 eV without RPBE)", "signs": "agree"}, "rates": {"about": "By transition-state theory, at kT/h over the highest in free energy of the top and the two sides, with no tunnelling, diffusion or count of equivalent paths. Where two fragments meet, a constant is per site, and is to be multiplied by both coverages. The adsorbate's atoms vibrate harmonically on a rigid slab, with imaginary modes and those under 50 cm⁻¹ raised to that, which understates the entropy of what is loosely bound.", "°C": [200, 300, 400], "forward": {"rev-vdW-DF2_zero_point_change_to_the_top_eV": -0.02, "rev-vdW-DF2_prefactor_over_the_top_at_300_°C_per_s": "4.5e+12", "log10_rate_constant_per_s": {"rev-vdW-DF2": [13.0, 12.9, 12.9], "r²SCAN+rVV10": [12.4, 12.4, 12.5], "optB88-vdW": [13.0, 13.0, 13.0], "RPBE": [13.0, 13.1, 13.1], "range": [0.6, 0.7, 0.6], "range_without_RPBE": [0.6, 0.6, 0.5]}}, "backward": {"rev-vdW-DF2_zero_point_change_to_the_top_eV": -0.01, "rev-vdW-DF2_prefactor_over_the_top_at_300_°C_per_s": "2.1e+12", "log10_rate_constant_per_s": {"rev-vdW-DF2": [10.5, 10.9, 11.1], "r²SCAN+rVV10": [9.7, 10.2, 10.5], "optB88-vdW": [10.2, 10.7, 10.9], "RPBE": [8.8, 9.6, 10.1], "range": [1.7, 1.3, 1.0], "range_without_RPBE": [0.8, 0.7, 0.6]}}}, "in_rev-vdW-DF2": {"apart": {"SiCl2OH*": "O to 1 Si; Si to 1 Si and 1 W", "SiCl2*": "Si to 1 Si and 1 W", "OH*": "O to 1 Si"}, "along_the_path": {"top": {"eV_against_the_top_on_the_structures_mesh": 0.0, "parting_O1–Si3_Å": 2.16, "bonded": "O to 1 Si; Si to 1 Si and 1 W"}, "after": {"eV_against_the_top_on_the_structures_mesh": -0.17, "parting_O1–Si3_Å": 2.92, "bonded": "O to 1 Si; Si to 1 Si and 1 W"}}, "at_the_top": {"bonds_to_the_slab_Å": {"O1–Si(s)": [1.75], "Si3–Si(s)": [2.43], "Si3–W(s)": [2.53]}, "own_bonds_Å": {"O1–H2": 0.98, "O1–Si3": 2.16, "Si3–Cl4": 2.1, "Si3–Cl5": 2.09}, "bader_charge_e": -0.68, "bader_charges_e": {"O1": -1.4, "H2": 0.58, "Si3": 1.62, "Cl4": -0.74, "Cl5": -0.74}, "work_function_eV": {"clean": 4.63, "with_it": 4.72}, "d_band_centre_of_the_bonded_atoms_when_clean_eV": -0.31, "largest_move_of_a_slab_atom_Å": 0.27, "wavenumbers_cm-1": "102i 48 88 99 119 128 202 217 256 316 477 505 572 850 3630", "structure_Å": "O1 0.00 0.00 1.68; H2 0.61 0.00 2.45; Si3 -1.47 -1.55 1.36; Cl4 -0.33 -2.82 2.58; Cl5 -2.81 -0.54 2.61; Si(s) 0.59 0.15 0.05; W(s) -1.29 -1.30 -1.16; Si(s) -2.87 -3.15 0.19"}}, "notes": ["Another path has a saddle in rev-vdW-DF2, at +0.34 eV from this top.", "In RPBE the top lies below the reactants or the products, so the barrier is only the rise to the higher of those."], "run_times": ["a search for a fragment's poses with the learned potential PET-MAD (89 atoms): 620 s on 16 vCPUs (AMD EPYC).", "a search for a step's saddles with the learned potential PET-MAD (89 atoms): 656 s on 16 vCPUs (AMD EPYC).", "rev-vdW-DF2 search for a saddle and its ends in our DFT code, with the learned potential PET-MAD choosing the steps (89 atoms): 1,128 s on 16 vCPUs (AMD EPYC).", "rev-vdW-DF2 relaxation of a slab in our DFT code (84 atoms): 26 s on 16 vCPUs (AMD EPYC).", "rev-vdW-DF2 single point on a slab in our DFT code, with a search for lower electronic states, 3 runs (84 to 89 atoms): 16 to 320 s each on 16 vCPUs (AMD EPYC).", "r²SCAN+rVV10 single point on a slab in our DFT code, with a search for lower electronic states, 2 runs (84 to 89 atoms): 82 to 153 s each on 16 vCPUs (AMD EPYC).", "optB88-vdW single point on a slab in our DFT code, with a search for lower electronic states, 2 runs (84 to 89 atoms): 29 to 47 s each on 16 vCPUs (AMD EPYC).", "RPBE single point on a slab in our DFT code, with a search for lower electronic states, 2 runs (84 to 89 atoms): 19 to 42 s each on 16 vCPUs (AMD EPYC).", "searches for saddles and their ends with a learned potential, and not DFT (89 atoms): 22 s on one shared H100.", "rev-vdW-DF2 force constants of an adsorbate by finite differences in our DFT code (89 atoms): 427 s on 16 vCPUs (AMD EPYC)."]}